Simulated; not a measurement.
{"molecule": "SiF(OSiH3)", "what": "The cross section and rate for the ionisation of fluoro(siloxo)silicon by electrons, with its polarisability, in the gas", "formula": "H3FOSi2", "ligands": {"OSiH3": "siloxo"}, "about": "Each species is calculated as one molecule in vacuum, in its lowest form found. Molecules are chosen to fill series, and some have never been made.", "series": ["The ions of Si(OSiH3)X, in the gas", "The ions of SiFX, in the gas", "The ions of SiFₙ(OSiH3), in the gas"], "method": {"structure": "The lowest form found of the neutral, a singlet, from starts that the learned potential OrbMol-v2 proposed. It was relaxed in ωB97X-D3(BJ), in PySCF.", "cross_section": "The binary-encounter-Bethe (BEB) model of Kim and Rudd (Phys. Rev. A 50, 3954), a formula with no fitted constant, on the binding and kinetic energies of Hartree–Fock orbitals from PySCF 2.15.1. Those are in def2-TZVP. The level with the largest share (95%) of the orbital that ωB97X-D3(BJ)'s ion lacks is moved to ωB97M-V's vertical ionisation energy, as is any that lies above that, and the others keep Hartree–Fock's energies, which are often too deep. The rates depend strongly on those levels, so they're rougher than the peak. It's the total over all the ions that a collision gives, but leaves out excitation followed by autoionisation. Orbitals of like energies are listed together. Atoms beyond Ne have that basis uncontracted, and SBKJC core potentials, after Huo and Kim (Chem. Phys. Lett. 319, 576). Ionisation from those cores is left out.", "on_G₀W₀'s_levels": "The same sum, on ωB97X-D3(BJ)'s orbitals in that basis, with their binding energies from PySCF's G₀W₀ (density-fitted, by analytic continuation), and with no level moved. Each estimates a band of the photoelectron spectrum, without spin–orbit coupling, though beyond about 20 eV a real band often breaks up into satellites. Levels that DFT puts deeper than 40 eV only keep DFT's energies, and are marked so. A level's make-up is Löwdin's, in the free atoms' orbitals.", "dipole_and_polarisability": "ωB97M-V without its VV10 term, in PySCF, with all electrons in x2c-TZVPPall and diffuse functions. The polarisability is the electronic part alone, from the dipole in small static fields."}, "checks_against_measurements": ["On 13 measured peak cross sections of main-group molecules (etchants, CO2 and halides of Si, Ga, Ge and Sn), BEB on Hartree–Fock's levels is off by a mean of 1.54 Å² (20.6%), and it misses the limits that were set beforehand (20% in values, 50% in their differences, and 85% of those with the right sign). Its mean signed error is -9.8%, and its largest is 3.71 Å². Its differences between related molecules are 38% off, and 10 of the 11 that are clearly not zero have the right sign. On those 13, BEB on G₀W₀'s levels is off by 22.7%, and misses the limits too. On 7 more (alcohols, oxides of nitrogen and C2H2), which are too few to judge, the two are off by 12.5% and 20.6%, or 16.1% and 19.5% with a rough value for SiMe4.", "The rates, and the cross sections away from the peak, aren't checked.", "On 240 measured photoelectron bands up to 20 eV, of 50 small closed-shell molecules with no metal (matched in order), G₀W₀ is off by a mean of 0.24 eV (1.6%) and at most 1.0 eV, which passes the limit of 3% that was set beforehand. On 58 measured first bands of closed shells, many with heavy atoms, G₀W₀ is off by a mean of 0.15 eV (1.3%) and at most 0.5 eV, which passes the limit of 3% that was set beforehand. Radicals' aren't checked.", "On 16 measured polarisabilities (of hydrides, halides, three metallocenes and OsO4), ωB97M-V is off by a mean of 0.31 Å³ (3.6%), which passes the limit of 6% that was set beforehand, as do its trends. It had no case like this one, so this counts as unchecked."], "vertical_ionisation_energy_eV": {"ωB97M-V": 10.34, "PBE0-D3(BJ)": 10.15, "r²SCAN-D4": 9.99, "B2GP-PLYP-D3(BJ)": 10.2, "CCSD(T)": 10.34}, "Hartree–Fock_orbitals_[binding_eV,kinetic_eV,electrons]": [[10.3, 22.0, 2, "moved to the ionisation energy"], [13.0, 24.3, 4], [15.6, 53.7, 2], [15.8, 46.7, 2], [17.3, 37.5, 2], [18.0, 76.7, 2], [18.4, 71.4, 2], [20.0, 61.4, 2], [21.7, 39.9, 2], [36.8, 71.7, 2], [43.1, 102.4, 2], [559.9, 794.4, 2], [715.3, 1013.4, 2]], "BEB_cross_section_Å²": {"12 eV": 0.252, "15 eV": 1.01, "20 eV": 2.73, "30 eV": 5.62, "50 eV": 7.99, "70 eV": 8.59, "100 eV": 8.48, "200 eV": 6.89, "500 eV": 4.13, "1000 eV": 2.53}, "its_peak": {"eV": 78, "Å²": 8.63}, "BEB_rate_coefficient_for_Maxwellian_electrons_m³_per_s": {"kT = 2 eV": {"value": 1.6e-16, "with_the_methods'_highest_and_lowest_ionisation_energies": [1.6e-16, 1.9e-16]}, "kT = 3 eV": {"value": 1.4e-15, "with_the_methods'_highest_and_lowest_ionisation_energies": [1.4e-15, 1.6e-15]}, "kT = 5 eV": {"value": 9.9e-15, "with_the_methods'_highest_and_lowest_ionisation_energies": [9.9e-15, 1.1e-14]}, "kT = 10 eV": {"value": 5.5e-14, "with_the_methods'_highest_and_lowest_ionisation_energies": [5.5e-14, 5.7e-14]}}, "on_G₀W₀'s_levels": {"G₀W₀_levels_[binding_eV,kinetic_eV,electrons,make-up]": [[10.4, 27.2, 2, "51% Si 3s, 30% Si 3p"], [12.3, 30.8, 4, "48% H 1s, 28% O 2p"], [14.1, 54.7, 2, "42% O 2p, 26% F 2p"], [14.4, 48.4, 2, "52% O 2p"], [15.9, 57.6, 2, "50% F 2p, 22% O 2p"], [15.9, 70.7, 2, "77% F 2p"], [16.4, 53.7, 2, "38% F 2p, 27% O 2p"], [18.1, 56.9, 2, "56% F 2p"], [19.8, 32.8, 2, "45% O 2p, 33% Si 3s"], [31.3, 72.2, 2, "75% O 2s"], [36.9, 102.4, 2, "86% F 2s"], [523.4, 793.8, 2, "100% O 1s", "DFT's"], [673.6, 1012.9, 2, "100% F 1s", "DFT's"]], "BEB_cross_section_Å²": {"12 eV": 0.212, "15 eV": 1.09, "20 eV": 3.12, "30 eV": 6.24, "50 eV": 8.81, "70 eV": 9.45, "100 eV": 9.32, "200 eV": 7.57, "500 eV": 4.54, "1000 eV": 2.77}, "its_peak": {"eV": 78, "Å²": 9.49}, "BEB_rate_coefficient_for_Maxwellian_electrons_m³_per_s": {"kT = 2 eV": 1.6e-16, "kT = 3 eV": 1.5e-15, "kT = 5 eV": 1.1e-14, "kT = 10 eV": 6.2e-14}, "agreement": "Its first level, at 10.41 eV, is 1% above ωB97M-V's vertical ionisation energy. Its peak is 10% above that on Hartree–Fock's levels, and its rate at kT = 3 eV is 9% above theirs."}, "in_ωB97M-V": {"dipole_moment_D": 0.81, "mean_polarisability_Å³": 8.57}, "atoms_in_ωB97X-D3(BJ)_Å": "Si 0.000 0.000 0.000; F -0.048 -1.582 -0.368; Si 0.645 -1.173 2.781; O 0.354 -0.052 1.592; H 1.002 -0.436 4.013; H 1.765 -2.053 2.377; H -0.575 -1.980 3.011", "run_times": ["ωB97X-D3(BJ) relaxations of a neutral species, with its vibrations, and its single points in four functionals and with spin–orbit coupling, and its ions at that structure, its Hartree–Fock orbitals and its dipole in small fields, in PySCF (7 atoms): 319 s on 4 vCPUs (AMD EPYC).", "ωB97X-D3(BJ) single points of a neutral and its cation, with the neutral's Hartree–Fock orbitals and G0W0 levels, in PySCF (7 atoms): 46 s on 4 vCPUs (AMD EPYC)."]}